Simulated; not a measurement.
{"formula": "Rb4Ge(P2S6)2", "space_group": "C2/c", "property": "relaxed structure and ground state", "method": {"name": "r²SCAN0", "program": "dft", "in_general": "The crystal is relaxed with density functional theory in a plane-wave PAW code, using r²SCAN0, a hybrid of r²SCAN with a quarter of exact exchange, with spin. DFT starts from a learned potential's guess (PET-MAD or PET-OMat) where that lies near the starting structure, and from the starting structure too where the guess goes far. A few collinear magnetic orders are tried wherever a moment survives, and the relaxation keeps the starting symmetry unless such an order lowers it. All this is at 0 K, for perfectly ordered crystals, without zero-point energy, spin–orbit coupling, a Hubbard U or long-range dispersion forces. Here r²SCAN relaxes each crystal first and searches its magnetic orders. r²SCAN0 then relaxes it again on a coarser k-mesh, and its energy is corrected to the usual mesh by the change that r²SCAN shows between the two. In HSE06, where we tested it, that leaves an error of about 2 meV per atom in an insulator, and up to 20 in a metal. Where both functionals give a crystal no moments and a gap of over 0.15 eV, and r²SCAN shows that the coarser mesh displaces its structure, that is corrected in the same way.", "caveats": ["Here k is in the reciprocal axes of the conventional cell. r²SCAN0 is meant for wide gaps. In our tests, those that it put under 5 eV were 0.8 eV too wide on average."]}, "structure": {"cell": {"a": 12.498, "b": 8.193, "c": 23.751, "beta": 101.08}, "sites": [["Rb", "8f", 0.0948, 0.0695, 0.1847], ["Rb", "8f", 0.1884, 0.481, 0.5471], ["Ge", "4e", 0, 0.5257, 0.25], ["P", "8f", 0.0925, 0.3034, 0.8715], ["P", "8f", 0.1446, 0.4349, 0.3827], ["S", "8f", 0.0411, 0.308, 0.4176], ["S", "8f", 0.0633, 0.3422, 0.6823], ["S", "8f", 0.0704, 0.2209, 0.9455], ["S", "8f", 0.1373, 0.3704, 0.2937], ["S", "8f", 0.1856, 0.1798, 0.828], ["S", "8f", 0.2016, 0.0711, 0.5791]], "relaxed_in": "r²SCAN0", "starting_structure": "a measured one from the Crystallography Open Database", "before_relaxation": {"space_group": "C2/c", "cell": {"a": 12.322, "b": 8.046, "c": 23.574, "beta": 100.62}, "sites": [["Rb", "8f", 0.0935, 0.0725, 0.1861], ["Rb", "8f", 0.1882, 0.4802, 0.5482], ["Ge", "4e", 0, 0.5259, 0.25], ["P", "8f", 0.0905, 0.2996, 0.8719], ["P", "8f", 0.146, 0.4361, 0.3837], ["S", "8f", 0.0431, 0.303, 0.4194], ["S", "8f", 0.0674, 0.343, 0.6817], ["S", "8f", 0.0683, 0.2154, 0.9465], ["S", "8f", 0.1393, 0.3682, 0.2941], ["S", "8f", 0.1826, 0.1726, 0.8266], ["S", "8f", 0.1983, 0.0642, 0.5784]]}}, "values": {"volume_Å3_per_atom": 28.41, "density_g_per_cm3": 2.57, "formation_energy_eV_per_atom": -0.839, "band_gap_eV": 4.3, "least_direct_gap_eV": 4.35, "magnetic_order": "none"}, "measured": ["Measured at an unlisted temperature: a = 12.322 Å, b = 8.046 Å, c = 23.574 Å and β = 100.62° (Morris et al., Journal of the American Chemical Society, 2012; COD 4119039). The relaxed volume is 3.9% larger. In the measured cell, the relaxed fractional coordinates put every atom within 0.08 Å of its measured place."], "notes_on_the_results": {"notes": ["Relaxed Rb₄Ge(P₂S₆)₂: space group C2/c, 42 atoms in the primitive cell, 28.41 Å³ per atom, 2.57 g/cm³", "Neighbours: Rb1 and Rb2 have 10 S at 3.27 to 4.13 Å [2 more S at 4.84 to 4.92 Å]. Ge has 4 S (2 at 2.21 and 2 at 2.23 Å) [GeS₄ tetrahedron, angles 106 to 121°]. P1 and P2 have 3 S at 1.95 to 2.16 Å and 1 P at 2.24 Å. S1 has 1 P at 1.96 Å and 4 Rb (3 at 3.32 to 3.58 and 1 at 4.08 Å). S2 has 1 P at 2.14 Å, 1 Ge at 2.21 Å (P–S–Ge 96°) and 2 Rb at 3.40 and 4.00 Å. S3 and S6 have 1 P at 1.95 to 1.96 Å and 3 Rb at 3.27 to 3.91 Å. S4 has 1 P at 2.16 Å, 1 Ge at 2.23 Å (P–S–Ge 102°) and 3 Rb (1 at 3.54, 1 at 3.67 and 1 at 3.92 Å). S5 has 1 P at 1.98 Å and 4 Rb (2 at 3.49, 1 at 3.94 and 1 at 4.02 Å). The shortest Rb–P distance is 3.85 Å.", "Formation energy: −0.839 eV per atom, from bcc Rb (space group Im-3m), Ge (space group Fd-3m), black P (space group Cmce; measured enthalpies usually start from red P or else from white P, which lies higher) and orthorhombic S₈ (space group Fddd).", "Magnetism: no moments.", "r²SCAN had relaxed the crystal to 28.48 Å³ per atom.", "Band gap (r²SCAN0): 4.30 eV, indirect, from a point near k = (0.45, 0.02, −0.56) to Γ. At their nearest, the two edges' k-points lie 0.25 Å⁻¹ apart. The least direct gap is 4.35 eV, at Γ. On this structure r²SCAN's gap is 2.65 eV, and its least direct gap is 2.68 eV. Here k is in the reciprocal axes of the conventional cell. r²SCAN0 is meant for wide gaps. In our tests, those that it put under 5 eV were 0.8 eV too wide on average."]}, "run_times": {"this_calculation": ["The learned potential PET-MAD, first guess at the structure, which DFT may not use (42 atoms): 11 s on 4 vCPUs (Intel Xeon).", "r²SCAN single point, 4 runs (42 atoms): from 5 s (9 k-points) to 73 s (36 k-points) on 16 vCPUs, summing to 1.8 min.", "r²SCAN relaxation (42 atoms, 9 k-points, 7 steps): 23 s on 16 vCPUs (AMD EPYC).", "r²SCAN0 relaxation (42 atoms, 9 k-points, 8 steps): 2.8 min on 32 vCPUs (AMD EPYC).", "r²SCAN single point with band energies, 3 runs (42 atoms, 9 k-points): from 14 s (bands at 17 k-points) to 29 s (bands at 41 k-points) on 16 vCPUs (AMD EPYC), summing to 64 s.", "r²SCAN0 single point with band energies (42 atoms, 9 k-points, bands at 1 k-point): 80 s on 32 vCPUs (Intel Xeon).", "Together these used 3.1 vCPU-hours."]}}